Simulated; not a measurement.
{"material": "NiSn with Cu on 1 of 10 Ni sites", "family": "alloyed compounds of solder joints and wire bonds", "design": {"compound": "NiSn", "pad_additive": "Cu", "pad_percent": 10, "solder_additive": "none", "solder_percent": 40}, "formula": "Ni9CuSn10", "started_from": "a structure of the plain compound from a list of calculated crystals, which a learned potential may have relaxed", "space_group_of_that_start": "P6_3/mmc", "method": "r²SCAN, at 0 K, with the cell and atoms relaxed and without spin–orbit coupling", "check_against_measurements": {"summary": "For plain compounds the change of volume passed its check against diffraction, where differences between two missed by 1.6 percentage points (root mean square, 106 crystals), or 2.1 for those of Fe and Co (19). So did an additive's effect on it in alloys without Fe or Co, missing by 0.8 in 10 series. The heat was compared with calorimetry on 52 crystals, and on 11 additions, whose effects it missed by 3.7 kJ for each mole of atoms, against a bar of 2.5, and the energy above rivals is unchecked.", "properties": {"change of volume": {"bar": "missed, with an error in an additive's effect of 1.01 percentage points in alloys with Fe or Co, the only ones that missed, against a bar of 1 and 1.7 for predicting no change", "least_change_taken_as_resolved": "2.2 percentage points"}, "heat of reaction": {"bar": "missed, with an error in a change of 11 kJ for each mole of atoms, against a bar of 8 and 27 for predicting no change", "least_change_taken_as_resolved": "11.1 kJ/mol of atoms"}}}, "warnings": "The compound is in the lowest of the ordered structures that were tried, which isn't always the one that is known, and it may form only when hot or under pressure. Most measured compounds of Cu, Ni, Fe and Co give out more heat than is calculated, so a positive heat needn't mean that one doesn't form. The rivals are the elements and a list of binary compounds, calculated in the same way, with no solid solutions or ternary compounds. Phonons aren't tested.", "volume_change_on_forming_from_the_solid_elements_percent": -10.23, "heat_of_formation_kJ_per_mole_of_atoms": -24.21, "energy_above_its_rivals_kJ_per_mole_of_atoms": -0.03, "rivals_lowest_mixture_by_shares_of_the_atoms": {"CuSn": 0.1, "NiSn": 0.9}, "largest_move_of_an_atom_on_relaxing_angstrom": 0.06, "largest_strain_of_the_cells_shape_percent": 0.1, "passes_the_test_of_stability": true, "test_of_stability": "On relaxing, no atom moves by over 0.6 Å and the cell's shape strains by at most 12%. The crystal also lies at most 5 kJ for each mole of atoms above its rivals, or, if the compound without additives already lies above its own rivals, at most 5 kJ more than that.", "volume_cubic_angstrom_per_atom": 17.133, "density_g_per_cm3": 8.62, "structure_before_relaxing": {"cell_angstrom": [[6.4003, 0.0, 0.0], [0.0, 6.8679, 0.0], [-0.259, -3.4339, 7.7814]], "symbols": ["Cu", "Ni", "Sn", "Sn", "Ni", "Ni", "Sn", "Sn", "Ni", "Ni", "Sn", "Sn", "Ni", "Ni", "Sn", "Sn", "Ni", "Ni", "Sn", "Sn"], "fractional_positions": [[0.5, 0.0, 0.5], [0.2, 0.1, 0.7], [0.15, 0.78333, 0.4], [0.85, 0.21667, 0.6], [0.3, 0.4, 0.3], [0.0, 0.5, 0.5], [0.95, 0.18333, 0.2], [0.65, 0.61667, 0.4], [0.1, 0.8, 0.1], [0.8, 0.9, 0.3], [0.75, 0.58333, -0.0], [0.45, 0.01667, 0.2], [0.7, 0.6, 0.7], [0.4, 0.7, 0.9], [0.35, 0.38333, 0.6], [0.05, 0.81667, 0.8], [0.9, 0.2, 0.9], [0.6, 0.3, 0.1], [0.55, 0.98333, 0.8], [0.25, 0.41667, 0.0]]}, "structure_after_relaxing": {"cell_angstrom": [[6.406, -0.0003, -0.0033], [-0.0003, 6.8671, -0.0005], [-0.2631, -3.434, 7.7899]], "symbols": ["Cu", "Ni", "Sn", "Sn", "Ni", "Ni", "Sn", "Sn", "Ni", "Ni", "Sn", "Sn", "Ni", "Ni", "Sn", "Sn", "Ni", "Ni", "Sn", "Sn"], "fractional_positions": [[0.5, -0.0, 0.5], [0.20436, 0.0983, 0.69924], [0.14099, 0.78001, 0.39774], [0.85901, 0.21999, 0.60226], [0.29973, 0.40122, 0.30043], [-0.0, 0.5, 0.5], [0.94937, 0.18366, 0.20017], [0.6529, 0.60911, 0.3979], [0.09898, 0.80075, 0.09992], [0.79564, 0.9017, 0.30076], [0.75121, 0.58343, -0.00031], [0.44768, 0.01825, 0.19402], [0.70027, 0.59877, 0.69957], [0.40036, 0.69804, 0.90097], [0.3471, 0.39089, 0.6021], [0.05063, 0.81634, 0.79983], [0.90102, 0.19925, 0.90008], [0.59964, 0.30196, 0.09903], [0.55232, 0.98175, 0.80598], [0.24879, 0.41657, 0.00031]]}, "additives_sites": "One ordered arrangement, the lowest that the learned potential PET-MAD found on relaxing candidates. It also gave the starting volume.", "unused_percentage": "Where the design's additive is \"none\", nothing is added, and the percentage beside it has no effect.", "run_times": ["search of arrangements with the learned potential PET-MAD (20 atoms): 16 s on 16 vCPUs (AMD EPYC).", "r²SCAN relaxation of the cell, 2 runs (20 atoms): 344 to 984 s each on 16 vCPUs (AMD EPYC, Intel Xeon).", "r²SCAN bands in the DFT code (20 atoms): 94 s on 16 vCPUs (AMD EPYC)."]}